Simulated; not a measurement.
{"material": "amorphous Ga₂O₃ on Si₃Ge", "family": "amorphous insulators on silicon, germanium and other cubic channels", "design": {"channel": "Si3Ge", "host": "Ga", "guest": null, "share": 0.2, "nitrogen": 0}, "what": "one periodic stack of amorphous Ga₂O₃ and Si₃Ge(001), with two interfaces", "formula": "Ga56Ge24O100Si64", "method": "A stack is periodic, with two abrupt interfaces on Si₃Ge(001), and has no native oxide, interlayer, hydrogen or fixed charge. The insulator has just enough extra anions to take the electrons of the faces' cut bonds. The channel is an unstrained, ordered cell of eight atoms, and not a random alloy. The insulator was melted and quenched between the faces by the learned potential PET-MAD, with every mass set to 25 u, under restraints that keep the channel whole, its back bonds free of anions, the anions apart and the film unpolarised. Then r²SCAN relaxed it for up to about eight steps at one k-point, with the channel's inner planes held, and lined up the two sides by the potentials at their atoms. The insulator's edges are medians over 6 cells of the glass alone, which PET-MAD quenched and r²SCAN relaxed. They are from PBE0 with 1/ε∞ of exact exchange, in one snapshot of PET-MAD's zero-point and 300 K vibrations. The channel's edges are HSE06's at r²SCAN's lattice, with the valence edge raised as spin–orbit coupling raises r²SCAN's. The code is our DFT code, but for the channel's lattice and spin–orbit shift and the glass's ε∞, which are VASP's.", "check_against_measurements": {"summary": "This method failed its check, against internal photoemission from one group on 12 channels and photoemission from seven groups on silicon. Between channels, a change in the insulator's conduction edge over the channel's valence edge was 0.68 eV off (root mean square), where 0.5 was allowed and predicting no change gives 0.70. A change of insulator was 0.69 eV off for electrons, against 0.64, and 0.87 for holes, against 0.92. Without silica, both were about twice as far off as predicting no change. Against internal photoemission, the conduction edges of insulators other than silica lay 0.5 eV too low on silicon, on average, and 0.5 eV too high on germanium. Barriers for holes were 0.7 eV too high on average, and Al₂O₃'s and HfO₂'s on silicon 0.9 to 2.3 eV too high. Nine of the alloy channels weren't compared, SiGe among them. The channel's gap, which the barrier for electrons subtracts, is unchecked, as are the density, the permittivity and the bonds.", "properties": {}}, "caveats": ["The potential feels no long-range field, and it sets where the ions near the interface end up, and so the interface's dipole. Melting eight pairs again in r²SCAN moved their mean barriers by up to 0.7 eV, and the standard errors leave that out.", "A stack has a gap if r²SCAN gives it over 0.3 eV at its one k-point. The others are averaged in, and the mean is unsound if they are the majority.", "By our own rule, a cell is partly crystallised if its cations' strongest Bragg peak is over half a perfect crystal's. Glassy ones have 0.15 to 0.4 of it, and some lie between.", "The hybrid's gaps of these glasses can miss those of real films by about 2 eV either way. Silica's is 9.9 eV against a measured 8.9 (Afanas'ev and Stesmans, 2000)."], "this_stack": {"electron_barrier_ev": null, "hole_barrier_ev": null, "r2scan_gap_at_one_k_point_ev": 0.008}, "mean_of_all_stacks": {"electron_barrier_ev": null, "hole_barrier_ev": null, "percent_with_a_gap": 10.0}, "partly_crystallised": false, "strongest_bragg_peak_of_the_cations": 0.215, "mean_atom_of_the_channel_faces": {"bonds_to_insulator_anions": 2.0, "bonds_to_insulator_cations": 0.0, "bonds_along_the_face": 0.0, "share_with_under_four_bonds": 0.0}, "largest_force_left_ev_angstrom": 1.069, "quench_ps": 14.7, "structure_from_learned_potential": {"lattice_angstrom": [[10.99, 0.0, 0.0], [0.0, 10.99, 0.0], [0.0, 0.0, 32.299]], "sites_fractional": [["Si", 0.975, 0.965, 0.4255], ["Si", 0.2838, 0.2613, 0.4307], ["Si", 0.0269, 0.5172, 0.4272], ["Si", 0.2286, 0.7263, 0.425], ["Si", 0.5319, 0.0095, 0.4319], ["Si", 0.7409, 0.2163, 0.4316], ["Si", 0.4785, 0.4795, 0.4246], ["Si", 0.7636, 0.7629, 0.4246], ["Ge", 0.1294, 0.3641, 0.3872], ["Si", 0.3848, 0.1177, 0.388], ["Ge", 0.1204, 0.8657, 0.3826], ["Si", 0.3745, 0.6235, 0.3829], ["Ge", 0.6301, 0.3654, 0.3879], ["Si", 0.8789, 0.1201, 0.3851], ["Ge", 0.6223, 0.8705, 0.3833], ["Si", 0.8798, 0.6214, 0.3849], ["Si", 0.9999, 0.2477, 0.3424], ["Ge", 0.2519, 0.0006, 0.3428], ["Si", 0.9954, 0.7451, 0.3394], ["Ge", 0.2481, 0.4963, 0.3408], ["Si", 0.5007, 0.2461, 0.3423], ["Ge", 0.7502, 0.0005, 0.3405], ["Si", 0.497, 0.7481, 0.3406], ["Ge", 0.7503, 0.4972, 0.3426], ["Si", 0.1236, 0.1264, 0.2977], ["Si", 0.3764, 0.3736, 0.2977], ["Si", 0.1236, 0.6264, 0.2977], ["Si", 0.3764, 0.8736, 0.2977], ["Si", 0.6236, 0.1264, 0.2977], ["Si", 0.8764, 0.3736, 0.2977], ["Si", 0.6236, 0.6264, 0.2977], ["Si", 0.8764, 0.8736, 0.2977], ["Si", 0.9986, 0.0014, 0.2561], ["Si", 0.2514, 0.2486, 0.2561], ["Si", 0.9986, 0.5014, 0.2561], ["Si", 0.2514, 0.7486, 0.2561], ["Si", 0.4986, 0.0014, 0.2561], ["Si", 0.7514, 0.2486, 0.2561], ["Si", 0.4986, 0.5014, 0.2561], ["Si", 0.7514, 0.7486, 0.2561], ["Ge", 0.1236, 0.3736, 0.2136], ["Si", 0.3764, 0.1264, 0.2136], ["Ge", 0.1236, 0.8736, 0.2136], ["Si", 0.3764, 0.6264, 0.2136], ["Ge", 0.6236, 0.3736, 0.2136], ["Si", 0.8764, 0.1264, 0.2136], ["Ge", 0.6236, 0.8736, 0.2136], ["Si", 0.8764, 0.6264, 0.2136], ["Si", 0.9986, 0.2486, 0.1701], ["Ge", 0.2514, 0.0014, 0.1701], ["Si", 0.9986, 0.7486, 0.1701], ["Ge", 0.2514, 0.5014, 0.1701], ["Si", 0.4986, 0.2486, 0.1701], ["Ge", 0.7514, 0.0014, 0.1701], ["Si", 0.4986, 0.7486, 0.1701], ["Ge", 0.7514, 0.5014, 0.1701], ["Si", 0.1236, 0.1264, 0.1276], ["Si", 0.3764, 0.3736, 0.1276], ["Si", 0.1236, 0.6264, 0.1276], ["Si", 0.3764, 0.8736, 0.1276], ["Si", 0.6236, 0.1264, 0.1276], ["Si", 0.8764, 0.3736, 0.1276], ["Si", 0.6236, 0.6264, 0.1276], ["Si", 0.8764, 0.8736, 0.1276], ["Si", 0.9958, 0.0043, 0.0833], ["Si", 0.2476, 0.2526, 0.0845], ["Si", 0.0058, 0.4972, 0.086], ["Si", 0.2598, 0.744, 0.0843], ["Si", 0.5033, 0.9948, 0.0866], ["Si", 0.7524, 0.2472, 0.0864], ["Si", 0.4951, 0.5042, 0.0844], ["Si", 0.7554, 0.7512, 0.0854], ["Ge", 0.1154, 0.37, 0.0372], ["Si", 0.3826, 0.1274, 0.0481], ["Ge", 0.1265, 0.8688, 0.0457], ["Si", 0.3927, 0.6344, 0.0352], ["Ge", 0.616, 0.3655, 0.0463], ["Si", 0.8764, 0.14, 0.0388], ["Ge", 0.626, 0.8694, 0.0409], ["Si", 0.8926, 0.6319, 0.0456], ["Si", 0.9591, 0.2867, 0.9887], ["Ge", 0.265, 0.9931, 0.0068], ["Si", 0.0225, 0.7411, 0.9982], ["Ge", 0.2361, 0.5222, 0.9961], ["Si", 0.5007, 0.2377, 0.0008], ["Ge", 0.7179, 0.0349, 1.0], ["Si", 0.566, 0.715, 0.99], ["Ge", 0.7584, 0.4954, 0.0121], ["Ga", 0.7036, 0.7328, 0.5204], ["O", 0.8947, 0.0422, 0.5458], ["Ga", 0.1296, 0.8305, 0.598], ["O", 0.9744, 0.7682, 0.6049], ["O", 0.7622, 0.9785, 0.9517], ["Ga", 0.8735, 0.1149, 0.8718], ["O", 0.0051, 0.237, 0.9454], ["O", 0.936, 0.3232, 0.6972], ["Ga", 0.9964, 0.6789, 0.8388], ["Ga", 0.0224, 0.1624, 0.6883], ["O", 0.1905, 0.4128, 0.5323], ["Ga", 0.1339, 0.1256, 0.9261], ["O", 0.653, 0.4441, 0.7065], ["Ga", 0.1831, 0.6481, 0.9147], ["Ga", 0.7136, 0.8681, 0.6939], ["O", 0.8841, 0.0893, 0.7198], ["O", 0.0259, 0.9976, 0.4709], ["O", 0.4857, 0.1155, 0.5558], ["Ga", 0.3768, 0.8984, 0.921], ["O", 0.1197, 0.8537, 0.5404], ["O", 0.9708, 0.4569, 0.4681], ["O", 0.2174, 0.3572, 0.8107], ["O", 0.6065, 0.8311, 0.5554], ["O", 0.5871, 0.3885, 0.6061], ["O", 0.2647, 0.2095, 0.4774], ["Ga", 0.3522, 0.7115, 0.7003], ["Ga", 0.606, 0.6045, 0.6988], ["O", 0.3619, 0.8389, 0.6642], ["O", 0.5264, 0.5361, 0.4674], ["Ga", 0.5119, 0.961, 0.5328], ["O", 0.3282, 0.7399, 0.905], ["O", 0.7326, 0.2277, 0.5657], ["O", 0.259, 0.4974, 0.9419], ["O", 0.3069, 0.883, 0.8144], ["Ga", 0.3248, 0.0531, 0.5903], ["O", 0.6598, 0.6012, 0.9847], ["O", 0.8315, 0.3862, 0.7845], ["O", 0.4463, 0.3356, 0.6686], ["Ga", 0.9508, 0.4282, 0.6535], ["O", 0.6127, 0.9985, 0.7086], ["Ga", 0.7221, 0.1251, 0.7163], ["O", 0.0985, 0.4646, 0.752], ["O", 0.2437, 0.5785, 0.6909], ["O", 0.4518, 0.115, 0.825], ["O", 0.5069, 0.9513, 0.4771], ["O", 0.9967, 0.5089, 0.8389], ["O", 0.1829, 0.2454, 0.6949], ["Ga", 0.1731, 0.5495, 0.6392], ["Ga", 0.5794, 0.3971, 0.8648], ["Ga", 0.0144, 0.4471, 0.5218], ["O", 0.9645, 0.2581, 0.8533], ["Ga", 0.6073, 0.7412, 0.6086], ["O", 0.6027, 0.863, 0.6469], ["Ga", 0.6716, 0.4133, 0.7657], ["O", 0.6233, 0.8391, 0.8128], ["Ga", 0.4797, 0.9697, 0.6709], ["O", 0.1684, 0.0861, 0.9783], ["Ga", 0.0875, 0.2604, 0.5895], ["Ga", 0.9607, 0.3594, 0.7514], ["Ga", 0.8685, 0.3978, 0.8433], ["O", 0.046, 0.742, 0.8888], ["Ga", 0.9437, 0.8718, 0.9118], ["O", 0.1256, 0.6512, 0.974], ["O", 0.1313, 0.6201, 0.4392], ["O", 0.4952, 0.2694, 0.8907], ["O", 0.8595, 0.3965, 0.9822], ["Ga", 0.2313, 0.9453, 0.68], ["O", 0.4371, 0.6295, 0.8145], ["O", 0.4607, 0.4909, 0.8916], ["O", 0.8642, 0.8685, 0.4361], ["O", 0.494, 0.6923, 0.7301], ["O", 0.4529, 0.3648, 0.5351], ["Ga", 0.82, 0.7004, 0.7554], ["O", 0.7468, 0.6925, 0.6957], ["Ga", 0.349, 0.1988, 0.6879], ["Ga", 0.7812, 0.8817, 0.8196], ["O", 0.8696, 0.5233, 0.5519], ["Ga", 0.3631, 0.3628, 0.9183], ["O", 0.7572, 0.6589, 0.6133], ["O", 0.97, 0.7185, 0.7282], ["O", 0.0006, 0.5853, 0.6636], ["O", 0.5207, 0.6104, 0.6462], ["O", 0.36, 0.8992, 0.9768], ["O", 0.8684, 0.8781, 0.6701], ["O", 0.9763, 0.1851, 0.6285], ["Ga", 0.9464, 0.6735, 0.5586], ["O", 0.9978, 0.0304, 0.9005], ["O", 0.0499, 0.2192, 0.7643], ["O", 0.7068, 0.1927, 0.6605], ["O", 0.4172, 0.0986, 0.6371], ["O", 0.7969, 0.2469, 0.4767], ["O", 0.4127, 0.3143, 0.971], ["O", 0.375, 0.3782, 0.4369], ["Ga", 0.1095, 0.6287, 0.728], ["Ga", 0.4451, 0.465, 0.6293], ["Ga", 0.6161, 0.3303, 0.6663], ["O", 0.685, 0.5959, 0.7688], ["Ga", 0.1904, 0.8315, 0.7817], ["O", 0.6005, 0.1418, 0.9823], ["O", 0.0802, 0.9998, 0.6934], ["O", 0.2246, 0.5635, 0.8651], ["Ga", 0.5643, 0.261, 0.5635], ["O", 0.2061, 0.6816, 0.6046], ["O", 0.6339, 0.2332, 0.748], ["Ga", 0.3046, 0.0272, 0.8403], ["O", 0.6225, 0.5914, 0.5495], ["O", 0.7147, 0.1465, 0.873], ["Ga", 0.8582, 0.1875, 0.5243], ["O", 0.2742, 0.0152, 0.8969], ["O", 0.2205, 0.2627, 0.8997], ["O", 0.3575, 0.9185, 0.5524], ["O", 0.6936, 0.7182, 0.4657], ["O", 0.5234, 0.968, 0.8978], ["Ga", 0.0229, 0.0733, 0.7945], ["O", 0.9474, 0.8138, 0.9642], ["O", 0.1251, 0.6736, 0.7956], ["O", 0.3549, 0.6453, 0.5321], ["O", 0.2163, 0.781, 0.7274], ["O", 0.9807, 0.2914, 0.5455], ["O", 0.7359, 0.4412, 0.8702], ["Ga", 0.4837, 0.5343, 0.5202], ["O", 0.7956, 0.8631, 0.8817], ["Ga", 0.5526, 0.1203, 0.8746], ["O", 0.8664, 0.7342, 0.8116], ["O", 0.5576, 0.3696, 0.8065], ["O", 0.879, 0.0281, 0.8206], ["O", 0.081, 0.6045, 0.5355], ["Ga", 0.296, 0.2864, 0.5257], ["O", 0.2357, 0.192, 0.572], ["Ga", 0.5581, 0.7062, 0.7892], ["O", 0.3666, 0.26, 0.7466], ["Ga", 0.9719, 0.9231, 0.5181], ["O", 0.0535, 0.9256, 0.7712], ["Ga", 0.4914, 0.2259, 0.7832], ["Ga", 0.736, 0.5044, 0.5864], ["O", 0.0854, 0.4075, 0.6201], ["O", 0.5629, 0.7792, 0.9449], ["O", 0.1604, 0.1105, 0.8267], ["Ga", 0.2041, 0.2982, 0.7532], ["O", 0.7948, 0.8714, 0.7496], ["O", 0.8074, 0.3979, 0.6268], ["Ga", 0.3872, 0.6233, 0.8666], ["Ga", 0.2314, 0.5617, 0.5586], ["Ga", 0.8854, 0.7163, 0.6524], ["O", 0.3502, 0.0366, 0.7082], ["Ga", 0.1387, 0.2635, 0.8506], ["Ga", 0.2745, 0.8056, 0.5192], ["O", 0.6325, 0.1168, 0.4399], ["O", 0.1986, 0.9667, 0.6205], ["Ga", 0.815, 0.2244, 0.6164], ["O", 0.8668, 0.7832, 0.5253], ["Ga", 0.6631, 0.8905, 0.9175], ["Ga", 0.9511, 0.9144, 0.7219], ["O", 0.2809, 0.7997, 0.4643], ["O", 0.3019, 0.4755, 0.6053], ["Ga", 0.1581, 0.513, 0.8153]]}, "structure_after_r2scan": {"lattice_angstrom": [[10.99, 0.0, 0.0], [0.0, 10.99, 0.0], [0.0, 0.0, 32.299]], "sites_fractional": [["Si", 0.973, 0.9681, 0.4237], ["Si", 0.2814, 0.2662, 0.4293], ["Si", 0.0245, 0.5209, 0.4253], ["Si", 0.225, 0.7278, 0.4221], ["Si", 0.53, 0.0122, 0.4288], ["Si", 0.7381, 0.2192, 0.4303], ["Si", 0.4762, 0.4839, 0.4243], ["Si", 0.7639, 0.7655, 0.4225], ["Ge", 0.127, 0.3665, 0.3865], ["Si", 0.3822, 0.1209, 0.3873], ["Ge", 0.1185, 0.8696, 0.3809], ["Si", 0.374, 0.6255, 0.3821], ["Ge", 0.6292, 0.37, 0.3881], ["Si", 0.8779, 0.1241, 0.3845], ["Ge", 0.6209, 0.8716, 0.3817], ["Si", 0.8786, 0.6234, 0.3836], ["Si", 0.9999, 0.2485, 0.3415], ["Ge", 0.2526, 0.0021, 0.3419], ["Si", 0.9953, 0.746, 0.3388], ["Ge", 0.2485, 0.4969, 0.3404], ["Si", 0.5012, 0.2477, 0.3424], ["Ge", 0.7511, 0.0017, 0.3401], ["Si", 0.4965, 0.7479, 0.3397], ["Ge", 0.7501, 0.4981, 0.3418], ["Si", 0.1236, 0.1264, 0.2977], ["Si", 0.3764, 0.3736, 0.2977], ["Si", 0.1236, 0.6264, 0.2977], ["Si", 0.3764, 0.8736, 0.2977], ["Si", 0.6236, 0.1264, 0.2977], ["Si", 0.8764, 0.3736, 0.2977], ["Si", 0.6236, 0.6264, 0.2977], ["Si", 0.8764, 0.8736, 0.2977], ["Si", 0.9986, 0.0014, 0.2561], ["Si", 0.2514, 0.2486, 0.2561], ["Si", 0.9986, 0.5014, 0.2561], ["Si", 0.2514, 0.7486, 0.2561], ["Si", 0.4986, 0.0014, 0.2561], ["Si", 0.7514, 0.2486, 0.2561], ["Si", 0.4986, 0.5014, 0.2561], ["Si", 0.7514, 0.7486, 0.2561], ["Ge", 0.1236, 0.3736, 0.2136], ["Si", 0.3764, 0.1264, 0.2136], ["Ge", 0.1236, 0.8736, 0.2136], ["Si", 0.3764, 0.6264, 0.2136], ["Ge", 0.6236, 0.3736, 0.2136], ["Si", 0.8764, 0.1264, 0.2136], ["Ge", 0.6236, 0.8736, 0.2136], ["Si", 0.8764, 0.6264, 0.2136], ["Si", 0.9986, 0.2486, 0.1701], ["Ge", 0.2514, 0.0014, 0.1701], ["Si", 0.9986, 0.7486, 0.1701], ["Ge", 0.2514, 0.5014, 0.1701], ["Si", 0.4986, 0.2486, 0.1701], ["Ge", 0.7514, 0.0014, 0.1701], ["Si", 0.4986, 0.7486, 0.1701], ["Ge", 0.7514, 0.5014, 0.1701], ["Si", 0.1236, 0.1264, 0.1276], ["Si", 0.3764, 0.3736, 0.1276], ["Si", 0.1236, 0.6264, 0.1276], ["Si", 0.3764, 0.8736, 0.1276], ["Si", 0.6236, 0.1264, 0.1276], ["Si", 0.8764, 0.3736, 0.1276], ["Si", 0.6236, 0.6264, 0.1276], ["Si", 0.8764, 0.8736, 0.1276], ["Si", 0.9938, 0.0066, 0.0842], ["Si", 0.2445, 0.2555, 0.0847], ["Si", 0.002, 0.5, 0.0866], ["Si", 0.258, 0.7464, 0.0851], ["Si", 0.4991, 0.9975, 0.0862], ["Si", 0.7487, 0.25, 0.0863], ["Si", 0.4926, 0.5054, 0.0847], ["Si", 0.7515, 0.7547, 0.0861], ["Ge", 0.1112, 0.3756, 0.0375], ["Si", 0.3765, 0.1299, 0.0475], ["Ge", 0.1246, 0.872, 0.0472], ["Si", 0.3883, 0.6377, 0.0357], ["Ge", 0.6119, 0.3681, 0.0456], ["Si", 0.8742, 0.1425, 0.0391], ["Ge", 0.6226, 0.8721, 0.0407], ["Si", 0.8856, 0.6338, 0.047], ["Si", 0.9517, 0.2948, 0.9916], ["Ge", 0.2553, 0.9991, 0.007], ["Si", 0.0125, 0.7479, 0.0021], ["Ge", 0.2283, 0.5298, 0.9983], ["Si", 0.4974, 0.2372, 0.0011], ["Ge", 0.716, 0.0385, 0.0013], ["Si", 0.5573, 0.7184, 0.9914], ["Ge", 0.7518, 0.5016, 0.0129], ["Ga", 0.6897, 0.7592, 0.5164], ["O", 0.895, 0.0509, 0.5442], ["Ga", 0.1153, 0.8286, 0.5948], ["O", 0.9623, 0.7674, 0.6036], ["O", 0.7541, 0.9805, 0.9507], ["Ga", 0.8513, 0.1319, 0.8733], ["O", 0.994, 0.2477, 0.9473], ["O", 0.9064, 0.3397, 0.6968], ["Ga", 0.9551, 0.7056, 0.8469], ["Ga", 0.994, 0.1798, 0.6878], ["O", 0.1777, 0.4189, 0.5288], ["Ga", 0.1139, 0.1364, 0.9274], ["O", 0.6175, 0.4648, 0.7131], ["Ga", 0.1537, 0.6701, 0.9171], ["Ga", 0.6914, 0.868, 0.6899], ["O", 0.8606, 0.1002, 0.7179], ["O", 0.0259, 0.0004, 0.469], ["O", 0.4723, 0.1453, 0.5378], ["Ga", 0.3525, 0.9133, 0.9198], ["O", 0.11, 0.8543, 0.5376], ["O", 0.9631, 0.4607, 0.4654], ["O", 0.1764, 0.3851, 0.8138], ["O", 0.5972, 0.8555, 0.5519], ["O", 0.581, 0.3956, 0.6002], ["O", 0.254, 0.2163, 0.4756], ["Ga", 0.3231, 0.7229, 0.7048], ["Ga", 0.5778, 0.6208, 0.694], ["O", 0.3309, 0.8578, 0.6717], ["O", 0.5216, 0.5452, 0.4667], ["Ga", 0.5001, 0.9824, 0.5281], ["O", 0.3013, 0.7556, 0.9049], ["O", 0.7219, 0.2314, 0.5644], ["O", 0.25, 0.5001, 0.9452], ["O", 0.2816, 0.9118, 0.8052], ["Ga", 0.3029, 0.0546, 0.5837], ["O", 0.6533, 0.6065, 0.9846], ["O", 0.7991, 0.4047, 0.7859], ["O", 0.4238, 0.3448, 0.6659], ["Ga", 0.9402, 0.4409, 0.6532], ["O", 0.5886, 0.9989, 0.701], ["Ga", 0.6966, 0.1212, 0.7128], ["O", 0.0622, 0.4849, 0.7525], ["O", 0.2283, 0.5835, 0.6886], ["O", 0.4305, 0.1291, 0.8228], ["O", 0.5078, 0.9476, 0.4733], ["O", 0.9576, 0.5338, 0.8436], ["O", 0.1466, 0.2747, 0.6985], ["Ga", 0.1803, 0.5491, 0.636], ["Ga", 0.5513, 0.4054, 0.8649], ["Ga", 0.9986, 0.4533, 0.5196], ["O", 0.9383, 0.2769, 0.856], ["Ga", 0.592, 0.7427, 0.6009], ["O", 0.5779, 0.848, 0.6443], ["Ga", 0.6446, 0.463, 0.7716], ["O", 0.5953, 0.873, 0.8116], ["Ga", 0.4636, 0.9745, 0.661], ["O", 0.1484, 0.0769, 0.977], ["Ga", 0.0723, 0.2701, 0.5888], ["Ga", 0.9241, 0.3777, 0.7511], ["Ga", 0.8406, 0.4138, 0.8452], ["O", 0.0115, 0.7609, 0.8965], ["Ga", 0.9062, 0.8976, 0.9212], ["O", 0.1129, 0.6598, 0.9753], ["O", 0.1291, 0.6224, 0.4382], ["O", 0.4694, 0.2768, 0.8893], ["O", 0.8515, 0.4028, 0.9828], ["Ga", 0.2099, 0.9782, 0.6728], ["O", 0.4122, 0.6543, 0.817], ["O", 0.4339, 0.4987, 0.8905], ["O", 0.8623, 0.8719, 0.4348], ["O", 0.4724, 0.7036, 0.7298], ["O", 0.4383, 0.3838, 0.5328], ["Ga", 0.7978, 0.7243, 0.7573], ["O", 0.7263, 0.6955, 0.696], ["Ga", 0.3121, 0.2436, 0.6936], ["Ga", 0.7527, 0.9042, 0.8243], ["O", 0.8426, 0.5314, 0.546], ["Ga", 0.344, 0.37, 0.9211], ["O", 0.7458, 0.6675, 0.6108], ["O", 0.9479, 0.7353, 0.7317], ["O", 0.9817, 0.5986, 0.667], ["O", 0.5076, 0.6118, 0.6414], ["O", 0.3513, 0.9109, 0.9752], ["O", 0.8492, 0.8836, 0.6678], ["O", 0.9567, 0.2034, 0.6285], ["Ga", 0.9223, 0.6779, 0.5567], ["O", 0.9726, 0.0455, 0.9019], ["O", 0.0139, 0.2406, 0.7665], ["O", 0.6881, 0.2113, 0.6609], ["O", 0.4372, 0.067, 0.6156], ["O", 0.7907, 0.2514, 0.4758], ["O", 0.4087, 0.3101, 0.9703], ["O", 0.3731, 0.3822, 0.4363], ["Ga", 0.0748, 0.631, 0.7199], ["Ga", 0.4435, 0.4648, 0.6233], ["Ga", 0.5842, 0.3255, 0.6825], ["O", 0.6624, 0.6299, 0.7761], ["Ga", 0.1527, 0.8389, 0.7835], ["O", 0.5976, 0.1414, 0.9821], ["O", 0.0603, 0.0182, 0.691], ["O", 0.1958, 0.573, 0.8711], ["Ga", 0.5554, 0.2737, 0.5579], ["O", 0.1977, 0.6844, 0.6022], ["O", 0.5832, 0.2314, 0.7357], ["Ga", 0.2797, 0.0439, 0.8373], ["O", 0.5991, 0.6192, 0.551], ["O", 0.6912, 0.16, 0.8721], ["Ga", 0.8476, 0.1945, 0.5244], ["O", 0.2528, 0.0262, 0.8936], ["O", 0.2014, 0.2716, 0.9009], ["O", 0.3438, 0.934, 0.5442], ["O", 0.6922, 0.7202, 0.4633], ["O", 0.5028, 0.9789, 0.8982], ["Ga", 0.9976, 0.0908, 0.7948], ["O", 0.9353, 0.8318, 0.9717], ["O", 0.0893, 0.7032, 0.8096], ["O", 0.3365, 0.6563, 0.5282], ["O", 0.1866, 0.7586, 0.7348], ["O", 0.9666, 0.3028, 0.5453], ["O", 0.7037, 0.4595, 0.8686], ["Ga", 0.4691, 0.5501, 0.5186], ["O", 0.77, 0.8731, 0.8833], ["Ga", 0.5297, 0.1294, 0.8735], ["O", 0.8411, 0.7644, 0.8128], ["O", 0.5364, 0.3793, 0.8049], ["O", 0.8553, 0.0458, 0.8218], ["O", 0.06, 0.6072, 0.536], ["Ga", 0.2886, 0.2942, 0.5237], ["O", 0.2208, 0.2011, 0.5705], ["Ga", 0.528, 0.7367, 0.7905], ["O", 0.3289, 0.2847, 0.7505], ["Ga", 0.966, 0.9307, 0.5159], ["O", 0.0293, 0.9476, 0.7688], ["Ga", 0.4665, 0.2402, 0.7809], ["Ga", 0.7187, 0.5123, 0.5843], ["O", 0.0765, 0.4185, 0.6205], ["O", 0.5491, 0.7809, 0.9456], ["O", 0.1358, 0.133, 0.826], ["Ga", 0.1644, 0.3275, 0.7577], ["O", 0.7674, 0.8887, 0.7453], ["O", 0.8029, 0.4154, 0.6234], ["Ga", 0.3585, 0.6333, 0.8688], ["Ga", 0.2166, 0.5673, 0.5545], ["Ga", 0.8658, 0.7232, 0.6502], ["O", 0.3327, 0.0817, 0.6897], ["Ga", 0.1129, 0.2812, 0.8536], ["Ga", 0.2637, 0.8149, 0.5145], ["O", 0.632, 0.1174, 0.4377], ["O", 0.1796, 0.9716, 0.615], ["Ga", 0.7918, 0.2457, 0.6168], ["O", 0.8545, 0.7972, 0.5242], ["Ga", 0.6381, 0.8989, 0.9195], ["Ga", 0.928, 0.9275, 0.7202], ["O", 0.2757, 0.8083, 0.46], ["O", 0.2974, 0.4786, 0.6004], ["Ga", 0.118, 0.5406, 0.8216]]}, "definitions": "The barrier for holes is the channel's valence edge less the insulator's, and that for electrons is the insulator's conduction edge less the channel's. By our own rule, the glass's valence edge passes over one filled level for every 20 anions, which in oxides usually puts it 0.2 to 0.7 eV under the highest, and with nitrogen can put it further. Its conduction edge passes over up to as many empty levels that are spread over fewer than ten atoms.", "notes_on_the_results": {"why_null": "Most of this design's stacks have no gap, so charge can cross their interfaces and pin the line-up. The mean barriers are left null, as are those of each stack with no gap."}, "run_times": ["r²SCAN and HSE06 on the channel's crystal in our DFT code (8 atoms): 120 s on 16 vCPUs (Intel Xeon).", "melt, quench and vibrations of the glass with PET-MAD, 6 runs (125 atoms): 2,142 to 2,286 s each on 4 vCPUs (AMD EPYC).", "r²SCAN relaxation of the glass in our DFT code, 6 runs (125 atoms): 135 to 645 s each on 16 vCPUs (AMD EPYC, Intel Xeon).", "levels of the glass in our DFT code, once with HSE06 and twice with dielectric-dependent PBE0, 6 runs (125 atoms): 434 to 827 s each on 16 vCPUs (AMD EPYC).", "melt and quench of the insulator on the channel with PET-MAD, 10 runs (244 atoms): 717 to 1,401 s each on 16 vCPUs (AMD EPYC, Intel Xeon).", "r²SCAN relaxation of the stack in our DFT code, 10 runs (244 atoms): 132 to 414 s each on 16 vCPUs (AMD EPYC, Intel Xeon)."]}